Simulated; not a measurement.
{"formula": "Sr2YbMoO6", "space_group": "P2_1/c", "property": "orbital make-up of the electronic states", "method": {"name": "r²SCAN+U (U = 2.7 eV on Mo), with Löwdin's projections of the states", "program": "our DFT code", "known_error": "In our tests on eleven compounds of Cr to Ni, VASP's U, which acts on other orbitals than our DFT code's, gave the d states 1 to 9 points more of the valence edge, in one made the lowest empty state another band's, and moved the d states' centre up by up to 0.4 eV and the anion's p down by up to 0.6 in the five where those were compared, while another choice of orbitals often changes a share by 10 to 60% of itself."}, "notes": ["Our DFT code projects the states on free atoms' orbitals, made orthogonal by Löwdin's method, and our own script averages over energy, so counts and shares are approximate.", "A shell's centre is the mean energy of the middle 80% of its filled states, over all its element's atoms, and its marks are the means around their 10% and 90% points. Its count includes its share of the bonds, so a formally empty shell has one too.", "What a shell has below the lowest energy that is counted, as in the 2s bands of N, O and F, is left out, so its count can be short.", "Energies are from the valence-band top, and states are counted down to −12 eV. A shell may have gaps between its marks, so its centre is a mean and needn't be a level. Weight in a distant band can pull a mark far out, and the centre too.", "The U lowers the filled states of the shell that it acts on and raises the empty ones, so these figures depend on its size.", "The shares of the highest filled and the lowest empty state are means over any states that are degenerate with them. Those within 0.3 eV can differ, since a flatter band nearby can outweigh that state.", "The rest of the states lies in shells that aren't named, such as most elements' outer s, or in no orbital, as between the atoms. Most metals' empty p shells aren't projected on, so their neighbours' counts and shares take in part of that weight.", "The empty d shell of Sr is projected on for the shares, and not for the counts.", "The d shells of Sr and Yb are wide enough to take in part of the neighbours' states, so their weight in the filled states can be too high.", "These states are calculated without spin–orbit coupling, which would split Yb 4f.", "The remaining notes are on the crystal's structure and ground state.", "r²SCAN binds trivalent Yb too weakly, by about 0.6 eV for each Yb atom beyond its usual error, and divalent YbCl₂ by 0.4, in our tests against measurement. It also puts Yb's filled 4f levels too high, which narrows the gap of a compound of divalent Yb or closes it.", "Beside the open 4f shell of trivalent Ce, Eu or Yb, the gap in r²SCAN+U usually opens at the 4f levels, and was 4 to 8 times too narrow in our tests on five oxides.", "r²SCAN+U can choose the wrong magnetic order, or give one to a crystal that really has none."], "caution": "The crystal's structure or ground state is in some doubt; see the notes after the results.", "structure": {"cell": {"a": 5.761, "b": 5.788, "c": 9.974, "beta": 124.74}, "sites": [["Sr", "4e", 0.2569, 0.0343, 0.752], ["Yb", "2a", 0, 0, 0], ["Mo", "2d", 0.5, 0, 0.5], ["O", "4e", 0.1894, 0.0174, 0.2632], ["O", "4e", 0.2681, 0.694, 0.0354], ["O", "4e", 0.3421, 0.2229, 0.0401]], "relaxed_in": "r²SCAN+U (U = 2.7 eV on Mo)", "starting_structure": "a calculated one from the Open Quantum Materials Database"}, "values": {"filled_shells": {"Yb 5d": {"electrons_per_atom": 1.2, "centre_eV": -4.2, "lower_mark_eV": -5.9, "upper_mark_eV": -2.5}, "Yb 4f": {"electrons_per_atom": 13.2, "centre_eV": -1.63, "lower_mark_eV": -2.9, "upper_mark_eV": -0.8}, "Mo 4d": {"electrons_per_atom": 3.5, "centre_eV": -5.21, "lower_mark_eV": -6.2, "upper_mark_eV": -1.1}, "O 2p": {"electrons_per_atom": 5.0, "centre_eV": -3.72, "lower_mark_eV": -5.7, "upper_mark_eV": -2.2}}, "shares_within_0.3_eV_of_the_valence_band_top_percent": {"Mo 4d": 38, "O 2p": 31, "Yb 4f": 23, "Yb 5d": 3, "Sr 4d": 3, "the rest": 3}, "shares_within_0.3_eV_of_the_conduction_band_bottom_percent": {"Yb 4f": 78, "O 2p": 12, "Mo 4d": 8, "Sr 4d": 1, "the rest": 1}, "shares_of_the_highest_filled_state_percent": {"Mo 4d": 42, "O 2p": 38, "Yb 4f": 10, "Sr 4d": 6, "the rest": 3}, "shares_of_the_lowest_empty_state_percent": {"Yb 4f": 92, "O 2p": 5, "Mo 4d": 1, "the rest": 1}}, "ground_state": {"method": "r²SCAN+U", "program": "our DFT code", "energy_above_hull_meV_per_atom": 0, "magnetic_order": "ferrimagnetic"}, "notes_on_the_results": {"notes": ["The remaining notes are on the crystal's structure and ground state.", "The electrons with a U may settle in several states, and this is the lowest that a search found in this cell.", "A further run with spin–orbit coupling ended with markedly other moments than the ground state's, which may or may not be the coupling's doing."]}, "run_times": {"this_property": ["Our DFT code, r²SCAN+U single point with density of states, 4 runs (20 atoms, 700-point k-mesh for the density of states, spin-polarised): from 6.9 min (100 k-points) to 45 min (245 k-points) on 16 vCPUs (AMD EPYC), summing to 99 min.", "Of these, the runs added for the analysis of the shells (methods run: r²SCAN+U) used 14 vCPU-hours.", "Of these, the runs added for the analysis of the band edges (methods run: r²SCAN+U) used 13 vCPU-hours.", "A calculation may also rest on runs that weren't added for it."]}}